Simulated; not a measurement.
{"formula": "NdTa7O19", "space_group": "P-6c2", "property": "relaxed structure and formation energy", "method": {"name": "r²SCAN", "program": "our DFT code", "known_error": "On compounds of trivalent lanthanides with 4f in the core in our tests, it missed measured volumes by 1.5% and five formation enthalpies by 0.1 eV per atom on average. Its competing phases and elements may have used any of our builds. Put on one zero, their energies agreed within 0.13 meV per atom in nine of ten, but about one magnetic run in fifty ended in another state."}, "notes": ["A learned potential took the relaxation's first steps, and DFT finished it. No distortion of lower symmetry was looked for, except any that an order of spins or orbitals brings, so the crystal may be unstable against one.", "The values with spin–orbit coupling rest on a further run, with no atom moved. All the others leave it out. In our tests on six compounds, our DFT code and VASP differed by 0.01 eV per atom on average in the coupling's effect on the formation energy.", "The hull is built from a list of measured and predicted phases of these elements, in the same method. Most of those were relaxed by a learned potential and then loosely by DFT, which in a few left the potential's cell as it was.", "A label such as Ta1 counts that element's sites, in the structure's order.", "The formation energy is relative to double hcp Nd, bcc Ta and O₂ molecules.", "Nd is calculated as trivalent, with its 4f electrons held in the core, so their moment and levels are left out. Its PAW file is pslibrary's, regenerated with an added f projector that was set by agreement with VASP.", "Holding 4f in the core leaves false steps in formation energy from one lanthanide to the next. In our tests against measurement, and relative to La₂O₃, the sesquioxides in plain r²SCAN are bound too weakly by 0.4 eV for each Pr, 0.25 for Nd and 0.1 for Sm, and too strongly by up to 0.1 for Tb to Er and 0.2 for Tm. Gd's and Lu's, with 4f in the valence, are 0.15 and 0.2 too weak on that scale. The steps are smaller in alloys. The energy above the hull mostly cancels these steps. A frozen 4f shell overstates the lanthanides' contraction. In our r²SCAN tests against measured cells, insulators' volumes were typically 2% too large with Pr or Nd and 1 to 2% too small with Dy to Tm, against 0.5% too large with Y, La or Lu.", "The gap in r²SCAN is usually too narrow, but the 4f levels that are left out, above all Pr's and Tb's, can really lie inside a wide gap, and make the real one narrower still.", "With spin–orbit coupling a gap in r²SCAN is usually too narrow, so it needn't be nearer the real one than the gap without.", "Its values with spin–orbit coupling are our DFT code's without it, plus the changes that VASP finds in r²SCAN, since our DFT code can't add it with our PAW files that hold 4f electrons in the core."], "caution": "Some of these results are doubtful; see the notes after them.", "structure": {"cell": {"a": 6.232, "c": 19.981}, "sites": [["Nd", "2a", 0, 0, 0], ["Ta", "2c", "1/3", "2/3", 0], ["Ta", "12l", 0.0266, 0.3345, 0.1561], ["O", "4g", 0, 0, 0.1319], ["O", "4h", "1/3", "2/3", 0.1677], ["O", "6k", 0.0431, 0.2896, 0.25], ["O", "12l", 0.0976, 0.3855, 0.057], ["O", "12l", 0.4205, 0.0874, 0.6536]], "relaxed_in": "r²SCAN", "before_relaxation": {"source": "a measured one from the Crystallography Open Database", "space_group": "P-6c2", "cell": {"a": 6.223, "c": 19.939}, "sites": [["Nd", "2a", 0, 0, 0], ["Ta", "2c", "1/3", "2/3", 0], ["Ta", "12l", 0.0278, 0.335, 0.156], ["O", "4g", 0, 0, 0.1315], ["O", "4h", "1/3", "2/3", 0.166], ["O", "6k", 0.0377, 0.2893, 0.25], ["O", "12l", 0.0977, 0.3843, 0.0573], ["O", "12l", 0.4117, 0.0893, 0.6536]]}}, "values": {"formation_energy_eV_per_atom": -3.201, "energy_above_hull_meV_per_atom": 0, "band_gap_eV": 3.74, "gap_is_direct": true, "least_direct_gap_eV": 3.74, "density_g_per_cm3": 8.47, "volume_Å3_per_atom": 12.45, "magnetic_order_without_4f_moments": "none", "formation_energy_with_spin_orbit_eV_per_atom": -3.177, "band_gap_with_spin_orbit_eV": 3.58, "least_direct_gap_with_spin_orbit_eV": 3.6, "dimensions_of_bonding": 3, "is_polar": false, "nearest_neighbours_Å": {"Ta–O": 1.91, "Nd–O": 2.44}, "neighbours": {"Nd": "8 O (6 at 2.44 and 2 at 2.63 Å)", "Ta1": "6 O at 1.99 Å [TaO₆ octahedron, angles 80 to 100°]", "Ta2": "7 O (6 at 1.91 to 2.06 and 1 at 2.46 Å) [TaO₇ pentagonal bipyramid]", "O1": "3 Ta at 2.06 Å and 1 Nd at 2.63 Å", "O2": "3 Ta at 2.01 Å", "O3": "2 Ta at 1.91 Å (159° apart)", "O4": "2 Ta at 1.99 and 2.02 Å (135° apart) and 1 Nd at 2.44 Å", "O5": "3 Ta (1 at 1.98, 1 at 1.99 and 1 at 2.46 Å, the nearest two 156° apart)"}, "shortest_distances_of_other_pairs_Å": {"Ta–Ta": 3.46, "Nd–Ta": 3.6}, "lowest_mixture_of_other_formulas": [{"formula": "Ta2O5", "space_group": "C2/c", "share_of_atoms": 0.518, "formation_energy_eV_per_atom": -3.09, "structure_is_by_analogy": true}, {"formula": "NdTa3O9", "space_group": "P2_1/m", "share_of_atoms": 0.481, "formation_energy_eV_per_atom": -3.298, "structure_is_from": "the Materials Project"}], "energy_above_that_mixture_meV_per_atom": -11}, "measured": ["Measured at an unlisted temperature: a = 6.223 Å and c = 19.939 Å (Schaffrath and Gruehn, Zeitschrift für anorganische und allgemeine Chemie 588, 43, 1990; COD 1540898). The relaxed volume is 0.5% larger. In the measured cell, the relaxed fractional coordinates put every atom within 0.07 Å of its measured place.", "Measured: volume 12.38 Å³/atom (diffraction)."], "notes_on_the_results": {"notes": ["Through its 8 O, Nd shares edges with 9 Ta. Through its 6 O, Ta1 shares edges with 3 Nd, and corners with 6 Ta (Ta–O–Ta 135°). Through its 7 O, Ta2 shares edges with 1 Nd and 4 Ta, and corners with 4 Ta.", "Learned potentials relaxed some other structures of this formula and put them higher, and DFT didn't calculate them, so one may still be lower. The nearest is in space group P6_322, and is estimated to lie about 10 meV per atom higher.", "The relaxed crystal is itself among the listed phases, one from the Materials Project, and the Materials Project or the COD lists a sample in its space group.", "No moments survive from a start with parallel spins.", "The band gap is direct, at K.", "In VASP's r²SCAN, the gap with spin–orbit coupling is 3.57 eV, against 3.73 eV without it. Its band edges weren't searched for again with spin–orbit coupling, so its gap with that may be too wide."]}, "run_times": {"relaxation_and_ground_state": ["The learned potential PET-OMat, first guess at the structure, which DFT may not use (54 atoms): 22 s on 4 vCPUs (AMD EPYC).", "Our DFT code, r²SCAN single point, 2 runs (54 atoms): 20 s (72 k-points) and 21 s (32 k-points, spin-polarised) on 16 vCPUs (AMD EPYC).", "Our DFT code, r²SCAN relaxation (54 atoms, 32 k-points, 5 steps): 31 s on 16 vCPUs (AMD EPYC).", "Our DFT code, r²SCAN single point with band energies, 3 runs (54 atoms, 32 k-points): from 18 s (bands at 8 k-points) to 51 s (bands at 41 k-points) on 16 vCPUs (AMD EPYC), summing to 93 s."]}}